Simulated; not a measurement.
{"step": "Ir(acac)2* + O* → Ir(CH3C(O)CHC(CH2)O)(acac)* + OH*", "abbreviations": {"acac": "acetylacetonate, C5H7O2"}, "face": "Ir(100)", "about": "Part of a network of reactions for the thermal atomic layer deposition of Ir on itself. The slab was cut from the crystal at rev-vdW-DF2's lattice (a = 3.859 Å), and is 7.7 Å thick, with its lowest 60% of atoms held. In rev-vdW-DF2 its surface energy is 22% above that of the lowest face that was tried, (111). In rev-vdW-DF2's tests of this slab with Cl, CO and an adatom, a finer k-mesh than the energies' moved an energy of adsorption by up to 0.009 eV (0.5%), a wider cell (where the site was the same) by 0.02 eV (0.9%), and more held layers by 0.06 eV (3.3%), where the percentages are of those energies' mean size. This face is as it was cut. A real clean Ir(100) takes on a denser, nearly hexagonal top layer, which many adsorbates undo, and which wasn't calculated.", "method": "Plane-wave PAW DFT in our DFT code. rev-vdW-DF2 made the structures and vibrations, from starts that learned potentials proposed, and r²SCAN+rVV10, optB88-vdW and RPBE are single points on those structures. optB88-vdW is close kin to rev-vdW-DF2, so their agreement shows little, and RPBE has no dispersion, so it binds large fragments too weakly. A star marks what is adsorbed. Each fragment is alone in its cell on a clean face, where a film that grows is crowded and rough. Energies are electronic, with no zero-point energy unless they say so. The slab is Ir125, with its lowest 75 atoms held, in a cell of 1.86 nm² by 25 Å, with a dipole correction. Its k-mesh is 2×2 shifted for structures and 3×3 shifted for energies, which are extrapolated from a Gaussian smearing of 0.2 eV. Each energy had a search for lower electronic states. rev-vdW-DF2's also tested for a magnet, and the other methods have spin only where it found one. Wavenumbers are with the slab held still, so by the reduced mass the stretch of a bond to one of its atoms is too low, by up to about half where that atom is much the lighter. Reactants and products are each at their lowest found, and apart, from runs that aren't among those timed here. Atoms count as bonded within 1.22 times the sum of their covalent radii plus 0.1 Å, and hollows of different stacking aren't told apart.", "search": "The learned potential PET-MAD began 18 scans and 40 guesses with the bonds half made, and refined the lowest, which it also tried at 24 other places. Another learned potential climbed from 32 copies of the lowest tops. A second search began from a low pose of Ir(acac)2* that DFT had relaxed. DFT tried 3 of the lowest paths, and a lower one may exist. Moves between sites and conformers are taken to be faster than the step. One calculator jumped between all these structures, which is the likely cause of any warning on its trajectory's energy.", "known_errors": ["Against 15 barriers of small molecules on Ru, Rh, Ir and NiAl, derived from measurements (three are those of functionals that match molecular beams, one of them RPBE), the mean absolute error was 0.41 eV (46% of the mean size) in rev-vdW-DF2, 0.50 (55%) in r²SCAN+rVV10, 0.35 (39%) in optB88-vdW and 0.16 (18%) in RPBE. On average rev-vdW-DF2 put the 7 from the gas 0.56 eV (77%) too low, the 5 splittings on the surface 0.29 eV (31%) too low and the 3 recombinations 0.28 eV (22%) too high. In rev-vdW-DF2, 29 differences between them of over 0.2 eV (0.87 on average) were 58% off, and 86% had the right sign. So rev-vdW-DF2 missed our pass mark (0.2 eV and 25%, with differences under 50% off and 85% right in sign). RPBE met it. Trends between faces are barely tested. No measured case had a halogen, a precursor or a large ligand, or was on Mo or a silicide.", "In all 26 whole reactions that were checked against tabulated enthalpies (of metal halides, carbonyls and RuO₄), all four methods put the way from the gaseous precursor to the film too far uphill, by a mean 1.6 to 1.9 eV a molecule (47% to 57% of the mean size). Their spread doesn't show this error, and how it's shared among the steps is unknown.", "A random 162 steps were searched again on PET-MAD alone, about three times as hard and from another seed. In rev-vdW-DF2 its top was over 0.1 eV lower (about 14% of a typical barrier) in 24, and that much higher in 11. Only 10 of the lower ones were converged saddles that lead to the products, and those were at most 0.5 eV lower.", "As a test of the program alone, VASP made r²SCAN+rVV10 single points on the same structures for 1099 steps of smaller fragments without spin. Its barriers differed from our DFT code's by a mean 0.004 eV (0.6% of their mean size), and by at most 0.03."], "outcome": "The top is a saddle that was converged on DFT's forces, with a negative curvature along its mode. DFT relaxations from its two sides gave the structures before and after it. Those could stop at 0.05 eV/Å, so either may be a shelf and no true minimum.", "top_above_the_reactants_eV": {"rev-vdW-DF2": 1.24, "r²SCAN+rVV10": 1.3, "optB88-vdW": 1.23, "RPBE": 1.36, "range": "0.13 eV, 10% of their mean size (0.07 eV without RPBE)"}, "reaction_energy_eV": {"rev-vdW-DF2": -0.67, "r²SCAN+rVV10": -0.91, "optB88-vdW": -0.57, "RPBE": -0.47, "range": "0.44 eV, 67% of their mean size (0.34 eV without RPBE)", "signs": "agree"}, "rates": {"about": "By transition-state theory, at kT/h over the highest in free energy of the top and the two sides, with no tunnelling, diffusion or count of equivalent paths. Where two fragments meet, a constant is per site, and is to be multiplied by both coverages. The adsorbate's atoms vibrate harmonically on a rigid slab, with imaginary modes and those under 50 cm⁻¹ raised to that, which understates the entropy of what is loosely bound.", "°C": [200, 300, 400], "forward": {"rev-vdW-DF2_zero_point_change_to_the_top_eV": -0.05, "rev-vdW-DF2_prefactor_over_the_top_at_300_°C_per_s": "3.6e+11", "log10_rate_constant_per_s": {"rev-vdW-DF2": [-1.1, 1.0, 2.6], "r²SCAN+rVV10": [-1.7, 0.6, 2.2], "optB88-vdW": [-0.9, 1.2, 2.7], "RPBE": [-2.3, 0.0, 1.7], "range": [1.4, 1.2, 1.0], "range_without_RPBE": [0.8, 0.6, 0.5]}}, "backward": {"rev-vdW-DF2_zero_point_change_to_the_top_eV": -0.07, "rev-vdW-DF2_prefactor_over_the_top_at_300_°C_per_s": "1.3e+12", "log10_rate_constant_per_s": {"rev-vdW-DF2": [-7.5, -4.1, -1.7], "r²SCAN+rVV10": [-10.6, -6.6, -3.9], "optB88-vdW": [-6.2, -3.0, -0.8], "RPBE": [-6.5, -3.3, -1.1], "range": [4.4, 3.6, 3.1], "range_without_RPBE": [4.4, 3.6, 3.1]}}}, "in_rev-vdW-DF2": {"apart": {"Ir(acac)2*": "Ir to 4 Ir; C to 1 Ir (×4); O to 1 Ir; O to 2 Ir", "O*": "O to 2 Ir", "Ir(CH3C(O)CHC(CH2)O)(acac)*": "Ir to 4 Ir; C to 1 Ir (×4); O to 2 Ir; C to 2 Ir; O to 1 Ir", "OH*": "O to 2 Ir"}, "along_the_path": {"before": {"eV_against_the_top_on_the_structures_mesh": -0.62, "parting_C11–H12_Å": 1.09, "forming_H12–O30_Å": 2.38, "bonded": "Ir to 1 Ir; C to 1 Ir (×4); O to 1 Ir; O to 2 Ir"}, "top": {"eV_against_the_top_on_the_structures_mesh": 0.0, "parting_C11–H12_Å": 1.49, "forming_H12–O30_Å": 1.13, "bonded": "Ir to 1 Ir; C to 1 Ir (×4); O to 1 Ir; O to 2 Ir"}, "after": {"eV_against_the_top_on_the_structures_mesh": -0.04, "parting_C11–H12_Å": 1.86, "forming_H12–O30_Å": 1.01, "bonded": "Ir to 1 Ir; C to 1 Ir (×4); O to 1 Ir; O to 2 Ir"}}, "at_the_top": {"bonds_to_the_slab_Å": {"Ir1–Ir(s)": [2.51], "C6–Ir(s)": [2.21], "C8–Ir(s)": [2.17], "C22–Ir(s)": [2.2], "C24–Ir(s)": [2.13], "O29–Ir(s)": [2.22], "O30–Ir(s)": [2.02, 2.04]}, "own_bonds_Å": {"C2–C6": 1.52, "Ir1–O7": 1.97, "C6–O7": 1.36, "C6–C8": 1.5, "C8–C10": 1.49, "C10–C11": 1.4, "Ir1–O15": 1.99, "C10–O15": 1.31, "C16–C20": 1.5, "Ir1–O21": 2.0, "C20–O21": 1.28, "C20–C22": 1.45, "C22–C24": 1.51, "C24–C25": 1.52, "Ir1–O29": 2.0, "C24–O29": 1.41}, "bader_charge_e": -0.95, "bader_charges_e": {"Ir1": 1.11, "C2": 0.03, "C6": 0.5, "O7": -0.98, "C8": -0.12, "C10": 0.67, "C11": -0.15, "O15": -1.04, "C16": 0.02, "C20": 0.75, "O21": -1.05, "C22": -0.12, "C24": 0.4, "C25": 0.03, "O29": -0.95, "O30": -0.91}, "work_function_eV": {"clean": 5.81, "with_it": 4.92}, "d_band_centre_of_the_bonded_atoms_when_clean_eV": -2.03, "largest_move_of_a_slab_atom_Å": 0.12, "wavenumbers_cm-1": "714i 51 63 85 95 119 120 153 167 176 183 192 194 214 218 246 259 264 265 276 300 307 325 351 370 386 398 414 429 477 506 530 532 566 584 606 628 636 675 692 705 788 824 863 887 933 948 968 987 990 998 1002 1007 1013 1029 1058 1101 1115 1143 1192 1195 1217 1267 1306 1338 1343 1344 1361 1390 1397 1401 1410 1412 1417 1421 1452 1508 2840 2900 2908 2932 2969 2990 2993 3004 3022 3025 3034 3042 3129", "structure_Å": "Ir1 0.00 0.00 2.46; C2 2.17 -3.52 3.01; H3 1.83 -3.48 4.06; H4 2.15 -4.57 2.67; H5 3.21 -3.16 2.96; C6 1.26 -2.66 2.16; O7 1.44 -1.34 2.42; C8 -0.17 -3.11 2.04; H9 -0.19 -4.21 2.10; C10 -1.19 -2.57 2.98; C11 -2.10 -3.46 3.57; H12 -2.96 -3.69 2.38; H13 -2.79 -3.07 4.31; H14 -1.80 -4.51 3.67; O15 -1.31 -1.29 3.20; C16 -2.11 3.59 3.36; H17 -2.08 4.57 2.87; H18 -1.89 3.72 4.44; H19 -3.12 3.17 3.27; C20 -1.09 2.65 2.79; O21 -1.30 1.41 3.04; C22 0.07 3.19 2.11; H23 0.15 4.27 2.28; C24 1.46 2.60 2.04; C25 2.45 3.18 3.04; H26 2.13 2.91 4.06; H27 3.45 2.78 2.86; H28 2.49 4.28 2.95; O29 1.55 1.19 2.07; O30 -3.67 -3.81 1.50; Ir(s) -0.77 0.23 0.08; Ir(s) 1.96 -2.53 0.07; Ir(s) -0.75 -2.50 0.04; Ir(s) -0.76 3.03 0.08; Ir(s) 1.97 3.04 0.02; Ir(s) 2.04 0.33 0.07; Ir(s) -3.50 -5.27 0.09; Ir(s) -3.52 -2.38 0.08"}}, "notes": ["Whatever has over nine atoms other than H is in a wider cell than the rest. Each energy is taken against its own cell's clean slab."], "run_times": ["a search for a fragment's poses with the learned potential PET-MAD (154 atoms): 1,747 s on 16 vCPUs (AMD EPYC).", "a search for a step's saddles with the learned potential PET-MAD, 2 runs (155 atoms): 3,675 to 5,135 s each on 16 vCPUs (AMD EPYC, Intel Xeon).", "rev-vdW-DF2 search for a saddle and its ends in our DFT code, with the learned potential PET-MAD choosing the steps, 3 runs (155 atoms): 1,059 to 3,509 s each on 16 vCPUs (AMD EPYC, Intel Xeon).", "rev-vdW-DF2 relaxation of a slab in our DFT code (125 atoms): 186 s on 16 vCPUs (Intel Xeon).", "a run of our DFT code that needed more memory, 2 runs (125 to 155 atoms): 297 to 450 s each on 16 vCPUs (AMD EPYC, Intel Xeon).", "rev-vdW-DF2 single point on a slab in our DFT code, with a search for lower electronic states, 2 runs (125 to 155 atoms): 863 to 873 s each on 32 vCPUs (Intel Xeon).", "r²SCAN+rVV10 single point on a slab in our DFT code, with a search for lower electronic states, 2 runs (125 to 155 atoms): 405 to 524 s each on 16 vCPUs (AMD EPYC).", "optB88-vdW single point on a slab in our DFT code, with a search for lower electronic states, 2 runs (125 to 155 atoms): 155 to 273 s each on 16 vCPUs (AMD EPYC).", "RPBE single point on a slab in our DFT code, with a search for lower electronic states, 2 runs (125 to 155 atoms): 231 to 279 s each on 16 vCPUs (Intel Xeon).", "rev-vdW-DF2 single point on a slab in our DFT code, with a search for lower electronic states (125 atoms): 291 s on 16 vCPUs (Intel Xeon).", "searches for saddles and their ends with a learned potential, and not DFT (155 atoms): 17 s on one shared H100.", "rev-vdW-DF2 force constants of an adsorbate by finite differences in our DFT code, 5 runs (155 atoms): 1,655 to 3,160 s each on 16 vCPUs (AMD EPYC, Intel Xeon)."]}